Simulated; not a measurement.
{"formula": "Lu3Ni7B2", "space_group": "P6_3/mmc", "property": "plasma frequency and Fermi velocity", "method": {"name": "r²SCAN", "program": "The DFT code and BoltzTraP2 26.3.1", "known_error": "In our tests on 28 metals, its plasma frequencies missed the measured ones by 13% in the median and were mostly too high, most of all in the magnets Fe and FeSn, at 1.7 and 2.6 times the measured."}, "notes": ["BoltzTraP2 interpolated the bands from 420 irreducible k-points. The sums over the Fermi surface are at 300 K, without spin–orbit coupling. The plasma frequency is Drude's, unscreened. All electrons are taken to have one mean free path λ, which isn't calculated. Correlations that make electrons heavier are left out."], "structure": {"cell": {"a": 4.972, "c": 14.088}, "sites": [["Lu", "2c", "1/3", "2/3", 0.25], ["Lu", "4f", "1/3", "2/3", 0.0328], ["Ni", "2a", 0, 0, 0], ["Ni", "12k", 0.1657, 0.3314, 0.6478], ["B", "2b", 0, 0, 0.25], ["B", "2d", "1/3", "2/3", 0.75]], "relaxed_in": "r²SCAN", "starting_structure": "a calculated one from the Materials Project"}, "values": {"plasma_frequency_eV": 2.94, "rms_fermi_velocity_1e5_m_per_s": 2.96, "resistivity_times_mean_free_path_1e-16_ohm_m2": 18.3, "lowest_plasma_frequency_eV": 2.42, "highest_plasma_frequency_eV": 3.78, "resistivity_times_mean_free_path_along_best_axis_1e-16_ohm_m2": 12.4, "resistivity_times_mean_free_path_along_worst_axis_1e-16_ohm_m2": 24.1}, "ground_state": {"method": "r²SCAN", "program": "dft", "energy_above_hull_meV_per_atom": 0, "magnetic_order": "none"}, "notes_on_the_results": {"notes": ["The plasma frequency is 2.42 eV in the ab plane and 3.78 along c, with a root mean square of 2.94. On their own k-mesh, these sums have 0.48 states per eV and atom at the Fermi level.", "The resistivity times λ is 24.1 × 10⁻¹⁶ Ω m² in the ab plane and 12.4 along c, with a harmonic mean of 18.3."]}, "run_times": {"this_property": ["r²SCAN single point with band energies, 8 runs (24 atoms, 192 k-points): from 17 s (bands at 42 k-points) to 79 s (bands at 320 k-points) on 16 vCPUs (AMD EPYC), summing to 6.4 min.", "BoltzTraP2, band interpolation and Boltzmann transport, 4 runs (24 atoms): from 3 s (13 bands, 42 irreducible k-points) to 5 s (14 bands, 420 irreducible k-points) on 4 vCPUs (Intel Xeon), summing to 14 s.", "Together these used 1.7 vCPU-hours."]}}